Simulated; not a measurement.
{"formula": "SrAgPaS4", "space_group": "Imma", "property": "relaxed structure and formation energy", "method": {"name": "r²SCAN+rVV10", "program": "dft", "known_error": "On compounds of Pa to Cm in our tests, with or without rVV10, it missed over 50 measured formation enthalpies by 0.07 to 0.08 eV per atom and 147 volumes by 2.2% on average. Its competing phases and elements may have used any of our builds. Put on one zero, their energies agreed within 0.13 meV per atom in nine of ten, but about one magnetic run in fifty ended in another state."}, "notes": ["A learned potential took the relaxation's first steps, and DFT finished it. No distortion of lower symmetry was looked for, except any that an order of spins or orbitals brings, so the crystal may be unstable against one.", "The values with spin–orbit coupling rest on a further run, with no atom moved. All the others leave it out. With Pa to Cm we haven't tested the coupling's effect on the formation energy against measurement, and it can differ much between functionals and between programs.", "The hull is built from a list of measured and predicted phases of these elements, in the same method. Most of those were relaxed by a learned potential and then loosely by DFT, which in a few left the potential's cell as it was.", "In our tests the cohesive energies of 22 transition metals missed by 0.4 eV per atom on average, and a compound carries its elements' errors in proportion.", "In our tests the cohesive energies of Th to Cm missed by up to 1 eV per atom.", "A label such as S1 counts that element's sites, in the structure's order.", "Our list of phases has no other structure of this formula, so none was compared.", "Few compounds of Pa have been made, so a missing competing phase is likelier than usual.", "Protactinium has no stable isotope, so this crystal is radioactive.", "r²SCAN+rVV10 puts Cu's and Ag's filled d levels too high, so such a compound's gap is typically 0.6 to 1.1 eV too narrow, and can close.", "With spin–orbit coupling a gap in r²SCAN+rVV10 is usually too narrow, so it needn't be nearer the real one than the gap without."], "structure": {"cell": {"a": 8.576, "b": 9.131, "c": 8.717}, "sites": [["Ag", "4a", 0, 0, 0], ["Sr", "4e", 0, 0.25, 0.6685], ["Pa", "4c", 0.25, 0.25, 0.25], ["S", "8h", 0, 0.071, 0.2969], ["S", "8i", 0.195, 0.25, 0.9615]], "relaxed_in": "r²SCAN+rVV10", "before_relaxation": {"source": "a calculated one from the Alexandria database", "space_group": "Imma", "cell": {"a": 8.578, "b": 9.273, "c": 8.89}, "sites": [["Ag", "4a", 0, 0, 0], ["Sr", "4e", 0, 0.25, 0.6784], ["Pa", "4c", 0.25, 0.25, 0.25], ["S", "8h", 0, 0.0716, 0.2909], ["S", "8i", 0.1993, 0.25, 0.9647]]}}, "values": {"formation_energy_eV_per_atom": -1.608, "energy_above_hull_meV_per_atom": 27, "cohesive_energy_eV_per_atom": 5.08, "band_gap_eV": 0.99, "gap_is_direct": true, "least_direct_gap_eV": 0.99, "density_g_per_cm3": 5.4, "volume_Å3_per_atom": 24.38, "magnetic_order": "none", "formation_energy_with_spin_orbit_eV_per_atom": -1.614, "band_gap_with_spin_orbit_eV": 0.74, "least_direct_gap_with_spin_orbit_eV": 0.74, "dimensions_of_bonding": 3, "is_polar": false, "nearest_neighbours_Å": {"Pa–S": 2.56, "Ag–S": 2.67, "Sr–S": 2.85}, "neighbours": {"Ag": "6 S (2 at 2.67 and 4 at 2.85 Å) [AgS₆ octahedron, angles 72 to 108°]", "Sr": "8 S (6 at 2.85 to 3.05 and 2 at 3.63 Å)", "Pa": "6 S (2 at 2.56 and 4 at 2.73 Å) [PaS₆ octahedron, angles 74 to 106°]", "S1": "1 Ag at 2.67 Å, 2 Pa at 2.73 Å and 2 Sr at 2.95 and 3.63 Å", "S2": "1 Pa at 2.56 Å, 2 Ag at 2.85 Å and 2 Sr at 2.85 and 3.05 Å"}, "shortest_distances_of_other_pairs_Å": {"Ag–Sr": 3.68, "Ag–Pa": 3.82}, "lowest_mixture_of_other_formulas": [{"formula": "Sr2AgPaS5", "space_group": "Cmc2_1", "share_of_atoms": 0.643, "formation_energy_eV_per_atom": -1.825, "structure_is_from": "Alexandria"}, {"formula": "AgPaS3", "space_group": "Cmcm", "share_of_atoms": 0.357, "formation_energy_eV_per_atom": -1.293, "structure_is_from": "our own calculations"}], "energy_above_that_mixture_meV_per_atom": 27}, "notes_on_the_results": {"notes": ["Through its 6 S, Ag shares faces with 2 Sr, edges with 2 Ag and 4 Pa, and corners with 6 Sr. Through its 8 S, Sr shares faces with 2 Ag and 2 Pa, edges with 4 Sr, and corners with 6 Ag and 6 Pa. Through its 6 S, Pa shares faces with 2 Sr, edges with 4 Ag and 2 Pa, and corners with 6 Sr.", "The formation energy is relative to fcc Ag, fcc Sr (ferromagnetic in r²SCAN+rVV10, unlike the real metal; the moments lower that metal by about 8 meV per Sr atom), tetragonal Pa and orthorhombic S₈.", "No moments survive from a start with parallel spins.", "The band gap is direct, at Γ. The conduction bands are as low at the zone-boundary point k = (0, 1, 0), to within 0.01 eV. Here k is in the reciprocal axes of the conventional cell."]}, "run_times": {"relaxation_and_ground_state": ["The learned potential PET-MAD, first guess at the structure, which DFT may not use (14 atoms): 14 s on 4 vCPUs (AMD EPYC).", "r²SCAN+rVV10 single point, 4 runs (14 atoms): from 9 s (32 k-points) to 22 s (128 k-points) on 4 vCPUs (Intel Xeon), summing to 61 s.", "r²SCAN+rVV10 relaxation (14 atoms, 4×4×4 k-mesh, 7 steps): 22 s on 16 vCPUs (Intel Xeon).", "r²SCAN+rVV10 single point with band energies, 2 runs (14 atoms, 4×4×4 k-mesh): 14 s (bands at 92 k-points) and 31 s (bands at 29 k-points) on 16 vCPUs (Intel Xeon).", "r²SCAN+rVV10+SOC single point with band energies, 2 runs (14 atoms, 32 k-points): 18 s (bands at 8 k-points) and 27 s (with a search for the band edges over many further k-points) on 16 vCPUs (Intel Xeon).", "Together these used 35 vCPU-minutes."]}}